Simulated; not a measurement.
{"formula": "Cu2In2SeS3", "space_group": "C2", "property": "point defect", "of": {"defect": "F on Se's site"}, "method": {"name": "HSE06 supercell at one k-point, with the atoms held where r²SCAN left them after a search in PBEsol, and corrected for its size", "program": "VASP 6.6.1, with our DFT code for the band gap and the permittivities, and pydefect 0.10.1 for the correction", "known_error": "Twenty donors' levels were 0.13 eV from measured ones on average, but the eight deeper than 0.1 eV were 0.3 off and the worst 1.2."}, "notes": ["Charges from +1 to −1 were calculated, in a supercell of 48 atoms whose images lie 10.5 Å apart. There, at one mean-value k-point, away from Γ, VASP relaxed nine defect structures with PBEsol, and then, with r²SCAN, the best at each charge that the defect held. A relaxation stops, often at its first step in the second functional, once it is predicted to gain under 4 meV more in the first or 8 meV in the second, and that gain is counted. One that runs out of steps may have up to 50 meV left. The size correction (after Kumagai and Oba) uses a static permittivity of 11.1 to 11.9 by axis, from our DFT code's perturbation theory with r²SCAN. That functional gives this crystal a direct gap of only 0.29 eV, so the permittivity is a rough one, from a coarse k-mesh that avoids the points of high symmetry.", "Only the nearest neighbours are listed, so longer bonds may be left out.", "A shallow level's depth isn't the hybrid's own, since the model takes its mass and permittivity from the study in r²SCAN.", "The remaining notes are on the crystal's structure and ground state.", "r²SCAN puts Cu's and Ag's filled d levels too high, so such a compound's gap is typically 0.6 to 1.1 eV too narrow, and can close."], "structure": {"cell": {"a": 12.565, "b": 5.593, "c": 5.586, "beta": 116.28}, "sites": [["Cu", "4c", 0.1324, 0, 0.3984], ["In", "4c", 0.1263, 0.4805, 0.8717], ["Se", "2a", 0, 0.7727, 0], ["S", "2b", 0, 0.2086, 0.5], ["S", "4c", 0.25, 0.7368, 0.7243]], "relaxed_in": "r²SCAN", "starting_structure": "a calculated one from the Open Quantum Materials Database"}, "values": {"host_band_gap_eV": 1.09, "stable_charges": [1, 0], "transition_levels": [{"charges": "+1/0", "above_valence_band_eV": 1.08, "below_conduction_band_eV": 0.01, "kind": "shallow donor"}]}, "ground_state": {"method": "r²SCAN", "program": "our DFT code", "energy_above_hull_meV_per_atom": 3, "magnetic_order": "none"}, "notes_on_the_results": {"notes": ["VASP then ran HSE06 on two of the defect's structures and on the perfect cell, with the atoms held. Those are the states that were stable in r²SCAN or might become so, and the hybrid hasn't tested any other charge. The valence-band top is the perfect cell's highest level, moved by r²SCAN's step from its k-point to the true top, and the gap of 1.1 eV is HSE06's by our DFT code.", "As the Fermi level rises through the gap, the defect's charge goes from +1 to 0. (+1/0) is shallow: no deeper state of its electron was found, and a hydrogen-like model with a calculated band mass of 0.11 free-electron masses binds it by roughly 0.011 eV. No negative state was found to be stable in the gap (though −1 misses by only 0.02 eV).", "Counting from the valence-band top, the study from r²SCAN's energies, in the same gap, has (+1/−1) at 1.03 eV.", "At a charge of +1, it has 2 In at 2.16 Å, where Se had 2 Cu at 2.46 Å and 2 In at 2.59 Å (of which 2 Cu are now 3.45 Å away), and lies 0.9 Å off the site."]}, "run_times": {"this_property": ["Our DFT code, r²SCAN single point (8 atoms, 48 k-points): 8 s on 4 vCPUs (AMD EPYC).", "Our DFT code, HSE06 single point (8 atoms, 100 k-points): 77 s on 16 vCPUs (AMD EPYC).", "Our DFT code, r²SCAN single point with band energies (8 atoms, 135 k-points, bands at 4 k-points): 17 s on 4 vCPUs (AMD EPYC).", "Our DFT code, r²SCAN DFPT permittivity and Born charges with their ground state (8 atoms, 48 k-points): 1.9 min on 16 vCPUs (AMD EPYC).", "Our DFT code, r²SCAN DFPT Γ-point phonons with their ground state (8 atoms, 48 k-points): 12 min on 16 vCPUs (AMD EPYC).", "pydefect, finite-size charge corrections, 11 runs: 1 to 2 s each on 4 vCPUs (AMD EPYC), summing to 21 s.", "Its runs, timed or not, include those on the perfect crystal, and the semilocal search for the defect's structures."]}}